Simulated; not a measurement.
{"formula": "Ca4Al2Si2O11", "space_group": "C2", "property": "point defect", "of": {"defect": "O vacancy", "site": ["O", "4c", 0.2249, 0.2251, 0.9906]}, "method": {"name": "r²SCAN supercell at one k-point, searched from several starting structures in PBEsol, corrected for its size, and set against HSE06's band edges", "program": "VASP 6.6.1, with our DFT code for the band edges and the permittivity, and pydefect 0.10.1 for the correction", "known_error": "Seven anion vacancies' levels were 0.6 eV from measured ones on average; formation energies were 0.5 eV off for Schottky and Frenkel pairs, nearly all in halides, and a like calculation of neutral oxygen vacancies was 0.8 eV off."}, "notes": ["The remaining notes are on the crystal's structure and ground state.", "The gap in r²SCAN is typically 20 to 30% too narrow, by our tests."], "caution": "Some of these results are doubtful; see the notes after them.", "values": {"host_band_gap_eV": 6.57, "stable_charges": [2, 1, 0], "further_charges_may_be_stable": true, "transition_levels": [{"charges": "+2/+1", "above_valence_band_eV": 3.67, "below_conduction_band_eV": 2.9}, {"charges": "+1/0", "above_valence_band_eV": 4.25, "below_conduction_band_eV": 2.32}], "formation_energy_with_fermi_level_at_valence_band_top_eV": {"+2": -5.63, "+1": -1.97, "0": 2.29}, "formation_energy_with_fermi_level_in_mid_gap_eV": 0.94, "growth_for_these_energies": {"favours_the_defect": "most", "chemical_potentials_from_elements_at_0_K_eV": {"O": -4.93}, "in_equilibrium_with": ["the phases into which the crystal would decompose, in its place", "elemental Si", "solid Ca₂SiO₄ from the Materials Project", "solid Ca₂Al₂SiO₇ from the Materials Project", "solid CaAl₂O₄ from the Materials Project"]}, "opposite_growth": {"chemical_potentials_from_elements_at_0_K_eV": {"O": -1.1}, "in_equilibrium_with": ["the phases into which the crystal would decompose, in its place", "O₂ gas at 1000 K and 1 bar"], "adds_to_formation_energy_eV": 3.83}, "unpaired_electrons": {"+2": 0, "+1": 1, "0": 0}, "capture_of_a_carrier": {"charge_before": 1, "captures": "hole", "zero_phonon_line_eV": 3.67, "relaxation_energy_eV": 1.6, "mean_phonon_energy_meV": 67, "huang_rhys_factor": 23.8, "classical_barrier_to_nonradiative_capture_eV": 0.67, "emission_peak_if_radiative_eV": 2.07, "emission_width_at_300_K_eV": 0.83}}, "structure": {"cell": {"a": 9.146, "b": 5.206, "c": 9.125, "beta": 109.52}, "sites": [["Ca", "2a", 0, 0, 0], ["Ca", "2b", 0, 0.5685, 0.5], ["Ca", "4c", 0.2382, 0.5061, 0.2215], ["Al", "4c", 0.1277, 0.507, 0.8793], ["Si", "4c", 0.1095, 0.0157, 0.3389], ["O", "2a", 0, 0.5334, 0], ["O", "4c", 0.0163, 0.7931, 0.7535], ["O", "4c", 0.0203, 0.2893, 0.2812], ["O", "4c", 0.1662, 0.9541, 0.5193], ["O", "4c", 0.2249, 0.2251, 0.9906], ["O", "4c", 0.2483, 0.9957, 0.2622]], "relaxed_in": "r²SCAN", "starting_structure": "a calculated one from the Materials Cloud three-dimensional crystals database, as copied in the data set Massive Atomic Diversity"}, "ground_state": {"method": "r²SCAN", "program": "our DFT code", "energy_above_hull_meV_per_atom": 34, "magnetic_order": "none"}, "notes_on_the_results": {"notes": ["Charges from +2 to 0 were calculated, in a supercell of 76 atoms whose images lie 10.4 Å apart. There, at one mean-value k-point, away from Γ, VASP relaxed nine defect structures with PBEsol, and then, with r²SCAN, the best at each charge that the defect held. A relaxation stops, often at its first step in the second functional, once it is predicted to gain under 4 meV more in the first or 8 meV in the second, and that gain is counted. One that runs out of steps may have up to 50 meV left. The size correction (after Kumagai and Oba) uses a static permittivity of 11.6 to 19.1 by axis. Of three sites it is on the one that is lowest at a charge of +2, by 0.09 and 0.23 eV in PBEsol. Its other charges were started only there, and on another site its levels may differ. Of the six sites that O has, only three were calculated.", "Aligned by the mean electrostatic potential, HSE06's valence-band top lies 0.82 eV below r²SCAN's, and its conduction-band bottom 0.19 eV above r²SCAN's, whose gap is 5.56 eV with the supercell's settings. Unless it is said below, a deep level stays put while those edges move, so its depth changes by that edge's shift.", "At a charge of +2, its 2 nearest Al (at first 1.85 Å away) move about 0.25 Å outwards. At a charge of +1, with one unpaired electron, its 2 nearest Al (at first 1.85 Å away) move about 0.1 Å outwards. At a charge of 0, its 2 nearest Al (at first 1.85 Å away) move about 0.1 Å inwards.", "These energies put the crystal 34 meV per atom above its competing phases of other formulas, so it is taken as level with them, which narrows the chemical potentials' range or fixes them.", "At a charge of +1 the defect can capture a hole from the valence-band top, which frees 3.67 eV. The atoms then move, by 2.1 amu^½ Å in mass-weighted distance, and give 1.60 eV to phonons, so the emission peaks at 2.07 eV. Of that relaxation, 0.53 eV is the correction for the cell's size, mostly for the ions' polarisation beyond it. The motion and its forces are only those within the cell. By the forces that set off that motion, the phonons' mean energy is 67 meV, and so the Huang–Rhys factor is 24. That makes the band 0.77 eV wide at half its height in the cold, and 0.83 eV at 300 K. The two states' parabolas cross 0.67 eV up, which is the classical barrier to capture without light. Any error in HSE06's gap passes into these energies. Stiff modes rule the phonons' mean energy, so the Huang–Rhys factor is a lower bound. The hole is taken from its band's edge, though by this method it first traps itself in this crystal, by 0.83 eV, which would lower the zero-phonon line by as much. In our tests in GaN, this method's emission peaks were 0.15 to 0.9 eV too low.", "No run was made at a negative charge, since the search stops where PBEsol shows no level of the defect's own for more electrons, so such a state isn't ruled out.", "A separate search, for the crystal's neutral vacancies, which our DFT code relaxed from a learned potential's guesses, found this defect lower, with a formation energy at the valence-band top of 0.81 eV at a charge of 0, though perhaps on another site. So a stable charge or a level may be missing or wrong here.", "O₂ is taken as no richer than at 1000 K and 1 bar, and all else is at 0 K. With the Fermi level less than 2.82 eV above the valence-band top its energy is below zero, so it would form until it had pushed the Fermi level back.", "HSE06 often makes so wide a gap too narrow, by a few tenths of an eV or, in the widest, by over 2 eV, so levels may lie further from one edge or both than is given, and one just inside the true gap may be missed. The edges' error also passes into the formation energies of charged states, and of those with a shallow or localised carrier."]}, "run_times": {"this_property": ["Our DFT code, r²SCAN single point (19 atoms, 64 k-points): 16 s on 4 vCPUs (AMD EPYC).", "Our DFT code, HSE06 single point with band energies (19 atoms, 24 k-points, bands at 1 k-point): 52 s on 16 vCPUs (AMD EPYC).", "Our DFT code, r²SCAN single point with band energies (19 atoms, 98 k-points, bands at 4 k-points): 20 s on 4 vCPUs (AMD EPYC).", "Our DFT code, r²SCAN DFPT Γ-point phonons, permittivity and Born charges with their ground state (19 atoms, 64 k-points, further k-points of its own for the field's response): 36 s on 16 vCPUs (AMD EPYC).", "pydefect, finite-size charge corrections, 10 runs: 2 s each on 4 vCPUs (AMD EPYC), summing to 20 s.", "Its runs, timed or not, include those on the perfect crystal, and any on an element, but not those behind its hull of competing phases."]}}